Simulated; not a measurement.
{"formula": "Ba2CoF6", "space_group": "I4/mmm", "property": "surface energy and band edges", "of": {"face": "(1 0 1)", "termination": "half a plane of F, with Ba at 0.59 Å beneath it as cut"}, "method": {"name": "r²SCAN+U (U = 2.3 eV on Co) on a slab", "program": "dft"}, "notes": ["Those differ slightly, which adds to the error of any difference between the runs, and can by itself fail a check.", "The cut leaves half of one plane on each side, and a face that ends in a whole plane can have very different values.", "The cut breaks 29.3 Ba–F (2.60 to 3.19 Å) and 2.9 Co–F (2.06 Å) bonds per nm², for the two new faces together.", "In the slab's middle, the orbitals that have a U started from the crystal's own filling. Near its faces they went on from a thinner slab's, which had started from that too. The free atoms were slightly shaken. The outer ions' other fillings weren't searched, and one may lie lower.", "The slab is bare and stoichiometric. A learned potential (PET-OMat) chose its cut and starting positions, from which r²SCAN+U relaxed it, with its middle held.", "The remaining notes are on the crystal's structure and ground state.", "In our tests on five chlorides and bromides, the gap in r²SCAN with a U was up to 1.5 eV too narrow. We have tested no fluoride, whose gap may be several eV too narrow.", "r²SCAN+U can choose the wrong magnetic order, or give one to a crystal that really has none."], "caution": "Some of these results are doubtful; see the notes after them.", "structure": {"cell": {"a": 4.117, "c": 16.07}, "sites": [["Ba", "4e", 0, 0, 0.3491], ["Co", "2a", 0, 0, 0], ["F", "4c", 0, 0.5, 0], ["F", "4d", 0, 0.5, 0.25], ["F", "4e", 0, 0, 0.1221]], "relaxed_in": "r²SCAN+U (U = 2.3 eV on Co)", "starting_structure": "a calculated one from the Materials Project", "slab": {"atoms": 90, "thickness_A": 19.9, "surface_cell": {"a": 8.23, "b": 8.55, "gamma": 76.0}}}, "values": {"surface_energy_J_per_m2": null, "ionisation_energy_eV": null, "electron_affinity_eV": null}, "ground_state": {"method": "r²SCAN+U", "program": "dft", "energy_above_hull_meV_per_atom": 7, "magnetic_order": "antiferromagnetic"}, "notes_on_the_results": {"notes": ["The slab, or the cell that it's set against, may not have kept the crystal's state of spins and orbitals. So its figures are unreliable, and none is given as a value.", "The remaining notes are on the crystal's structure and ground state.", "Another structure of this formula, one built by analogy with a form of Ba₂CuF₆, in space group Cmce, lies 5 meV per atom below the crystal."], "on_the_method": {"known_error": "None applies, since it gives no value."}}, "run_times": {"this_property": ["The learned potential PET-OMat, first guess at the structure, which DFT may not use (18 atoms): 10 s on 4 vCPUs (AMD EPYC).", "The learned potential PET-OMat, screening and relaxations of candidate slabs, 6 runs: from 11 s (at most 96 atoms) to 6.9 min (at most 96 atoms, 9 faces) on 16 vCPUs, summing to 16 min.", "r²SCAN+U relaxation in a fixed cell, 8 runs (spin-polarised): from 45 s (18 atoms, 48 k-points, 7 steps) to 8.2 min (108 atoms, 2 k-points, cell with vacuum, 6 steps) on 16 vCPUs (AMD EPYC), summing to 28 min.", "r²SCAN+U single point, 12 runs (spin-polarised): from 13 s (18 atoms, 63 k-points) to 7.8 min (162 atoms, 6 k-points, cell with vacuum) on 16 vCPUs (AMD EPYC), summing to 30 min.", "r²SCAN+U single point (18 atoms, 48 k-points, spin-polarised): 21 s on 4 vCPUs (AMD EPYC).", "r²SCAN+U single point with band energies, 3 runs (spin-polarised, cell with vacuum): from 3.1 min (54 atoms, 16 k-points, bands at 38 k-points) to 16 min (162 atoms, 6 k-points, bands at 11 k-points) on 16 vCPUs (AMD EPYC), summing to 28 min.", "r²SCAN+U single point with band energies (18 atoms, 24 k-points, bands at 1 k-point, spin-polarised): 16 s on 4 vCPUs (AMD EPYC).", "HSE06 single point with band energies (18 atoms, 24 k-points, bands at 1 k-point, spin-polarised): 32 s on 16 vCPUs (AMD EPYC).", "HSE06 single point (108 atoms, 2 k-points, spin-polarised, cell with vacuum): 6.2 h on 32 vCPUs (Intel Xeon).", "HSE06 single point, with its SCF unconverged, 2 runs (36 atoms, 9 k-points, spin-polarised, cell with vacuum): 4.9 to 7.5 min each on 16 vCPUs (AMD EPYC).", "r²SCAN+U relaxation in a fixed cell, with its SCF unconverged, 2 runs (4 k-points, spin-polarised, cell with vacuum): 7.6 min (54 atoms) and 53 min (90 atoms, 6 steps) on 16 vCPUs (AMD EPYC).", "r²SCAN+U relaxation in a fixed cell, 2 runs (4 k-points, spin-polarised, cell with vacuum): 43 min (54 atoms, 8 steps) and 1.9 h (90 atoms, 11 steps) on 32 vCPUs (AMD EPYC).", "Together these used 328 vCPU-hours.", "These runs were for 4 cuts of its faces together."]}}